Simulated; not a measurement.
{"film": "Ru", "face": "Ru(0001)", "precursor": "RuOF4", "co_reactants": ["NH3", "H2"], "about": "A calculated cycle of thermal atomic layer deposition (ALD), in growth on one face of the film itself, so it says nothing of nucleation on another material. Its values are calculated, and use a measurement only where they say so. The precursor and the process may never have been tried, and volatility wasn't calculated. * marks an adsorbed species, (g) a gas and (s) a solid. Formulas show which atoms are joined, and no multiple bonds.", "caveat": "In rev-vdW-DF2's tests of this slab with Cl, CO and an adatom, a finer k-mesh than the energies' moved an energy of adsorption by up to 0.01 eV (0.5%), a wider cell (where the site was the same) by 0.01 eV (0.6%), and more held layers by 0.07 eV (3.3%), where the percentages are of those energies' mean size.", "series": ["Thermal ALD on Ru(0001) with NH3 and then H2, in which the metal's precursor changes", "Thermal ALD on Ru(0001) from RuOF4, in which the co-reactant changes", "Thermal ALD from RuOF4 and NH3 and then H2, in which the film or its face changes"], "conditions": "RuOF4 at 10 Pa for 2 s, then NH3 at 100 Pa for 10 s, then H2 at 100 Pa for 10 s, each followed by 5 s in vacuum.", "method": {"slab": "The slab was cut from the crystal at rev-vdW-DF2's lattice (a = 2.711, c = 4.276 Å), and is 6.4 Å thick, with its lowest 50% of atoms held.", "dft": "Plane-wave PAW DFT in our DFT code. Each adsorbed fragment and each step was calculated alone on a slab about 11 to 14 Å wide. Learned potentials proposed poses and paths, and rev-vdW-DF2 gave the structures and the adsorbates' harmonic vibrations. r²SCAN+rVV10, optB88-vdW and RPBE are single points on those. optB88-vdW is close kin to rev-vdW-DF2, so their agreement shows little. RPBE has no dispersion, and can leave a molecule unbound on those structures, which acts as a false barrier to its landing, so its kinetics means little for bulky precursors.", "network": "The steps were listed by rule: the loss of each ligand, the scissions of small fragments, chosen transfers of H and of ligands, and the ways to volatile products. A step outside that list may be faster. A metal complex or silane that any of our cycles doses is taken only in the pose in which it lands, even where a step makes it on the face. Some have a form that is lower by 0.2 to about 2 eV, so such a step can be far too slow.", "rates": "Harmonic transition-state theory, on the adsorbates' own modes less a saddle's lowest, with those under 50 cm⁻¹ raised to that, and ideal gases with their full entropy. There's no tunnelling, and equivalent paths count once. Diffusion and a molecule's landing in its adsorbed state are assumed to have no barrier. An atom joins or leaves a solid, with no barrier, as a bare adatom. On a flat face a lone one usually lies well above the solid, so the last ligand may leave more easily at a real step or island. A metal atom can also do so with one of the face's O, as at a kink, and in a further run with one halogen. Either can give etching, which may or may not be real. Where DFT's layers of a compound film's own elements, or of Al or Zn, gather into islands, atoms also pass straight between those and the solids, which can speed etching as well as growth, though a step's values are a lone adatom's. Other atoms first have to leave theirs.", "simulation": "Our own mean-field rate equations, with 15 sites a nm² and nothing fitted to measurements, ran from the clean face for up to 100 cycles. Residues can go on building up for thousands, so even a growth that isn't marked as still changing may later fall, or stop. By-products never return, one with a metal, Si or B but no C or H leaves no faster than its vapour pressure in that functional allows (where it isn't also a reactant, and the calculated solids and 100 Pa of O2 can make it up; RPBE's is often many powers of ten above the others', and can give false etching), and the face keeps its structure. In a cycle, residues stay on top and block the face, and a solid that their chemical potentials favour is only noted. The precursor was also run by itself, on the steps that all its cycles on this face share, and once more with its metal's carbides, nitrides, oxides and phosphides free to grow and one atomic layer of the film within reach. Any carbon of its own can also become graphite, with no barrier, in a third such run, and in no other. In those three its own O, and its N except on a nitride, are crowded as its other fragments are. No other solid has a surface of its own, so the model can miss the growth of an oxide that ends a real window. The cycles ended sooner only where they repeated exactly, or were very slow to integrate. Any others are marked as still changing if their deposit varied by over 5% plus 0.005 atoms a nm² in the last 30, unless they swing. A swing's mean can depend on the time steps. Bare foreign adatoms that are under 1e-20 a site name no solid, unless the face also holds islands of them, or bare carbon chains. A gas whose solids weren't calculated is assumed to have another halide's vapour pressure: RuF3 takes RhF3's, RuF4 takes RhF4's, RuOF3 takes MoOF3's, RuOF2 takes MoOF2's and RuOF takes MoOF's. In rev-vdW-DF2 at 300 °C, 37 pairs of one metal's like chlorides, bromides and iodides, of which at least one was under 100 Pa, differed by a mean 0.8 powers of ten (6% of the free energy of vaporisation), and Mo's and Rh's fluorides by up to 4.", "crowding": "A fragment's binding weakens as in DFT's layers of it, or of one with the same two or more atoms other than H, and steeply beyond the densest, which a small cell can make too sharp for a large ligand. Any other, and NH3, is raised by the layer's spreading pressure times its van der Waals footprint, and if it's volatile by at most its binding. Any attraction in DFT's layers is left out, unless single atoms gather into islands. A gas with a calculated vapour pressure counts as volatile above 1e-4 Pa, a sharp switch that can itself start or stop the growth. Only this cycle's own layers lend their curves, so another cycle on this face may crowd the same fragment differently. A molecule that may lie on top of the layer takes almost no room, so one that evaporates slowly can pile up past a layer. A metal complex's saddle is raised as its reactants are, and any other by the mean of its two sides. There are no hydrogen bonds between unlike species, so NH3 and H2O are hindered too much. In 5678 of our rev-vdW-DF2 calculations of a fragment or a saddle in a layer of another, made after this rule was chosen, the mean rise was 0.52 eV, and 0.80 eV by this rule, whose mean error was 0.50 eV (77% of the rises' mean size). 40% of those layers were of O, CO, Cl or F, and 75% on pure metals. A full layer can jam, since a step's products need their whole size in it, which can give a false lack of growth. Growth can be very sensitive to those sizes: making one residue 7% smaller cut one cycle's a hundredfold, and giving fragments that differ only in H their own sizes, in place of one, moved some onsets by over 200 K, in several functionals alike. The model also assumes that H crowds only H, that bare metal atoms crowd only each other, that a co-reactant's own O, N, halogen, Si, B, Al or Zn species crowd only each other (but for O beside a halide or oxide precursor), and that all the rest crowd each other. In DFT's layers those groups do crowd each other. The assumption stands in for a real layer's defects and for reactions on top of it, so the groups' amounts can add up to more than a real face holds. One further run has a single group."}, "checks_against_measurements": ["This model missed our pass mark against published processes (70% of each outcome right, and temperatures within 50 K, better than guessing their median and 75% in order). So did an earlier version, whose cases guided its changes. It ran at its own doses, on flat faces, and is fitted to no case, but wasn't built blind to any. Growth counted, self-limited or not, at any temperature that the paper tried, unless one foreign solid stayed favoured. The figures are rev-vdW-DF2's. Its new cases are too few for a pass. Of 6 processes that grew the metal, it grew it in 3, but all of those are just old cases with one more dose. In 6 that grew an oxide or a nitride, it grew no metal, but nothing else either. For 7 precursors, its temperatures of decomposition were a mean 219 K from the published ones (42% of the absolute temperature; +162 K with its sign), or 120 K (23%; +40 K) if their carbon can become graphite, against 85 K for guessing their median. Many of the published ones are only upper bounds, and one is disputed. On the old cases, which are no test of the changes, it grew the metal in 19 of the 24 that did (RPBE in 4, and rev-vdW-DF2 in 2 if every adsorbate crowds every other), and wrongly in 3 of the 11 that didn't. It was off by 78 K (16%; +58 K) in 18 lowest reported temperatures of growth, against 47 K for guessing, and by 267 K (50%; +255 K) in 8 of decomposition, or 126 K (24%; +37 K) with graphite, against 86 K. Temperatures outside 50 to 650 °C count as those ends, and without graphite 9 of the 15 precursors didn't decompose below 650 °C. Most of the processes that grew the metal burn the ligands of Ru, Rh or Ir, and none confirms the model's growth from a chloride, or of a silicide or an aluminide.", "Against the tabulated enthalpies of 26 whole reactions of 12 precursors (halides, carbonyls and RuO₄), for each molecule of precursor, the mean absolute error was 1.57 eV (47% of the mean size) in rev-vdW-DF2, 1.59 (47%) in r²SCAN+rVV10, 1.94 (57%) in optB88-vdW and 1.76 (52%) in RPBE. Every one was too far uphill in every method, so the methods' spread doesn't show this error. VASP repeated three of them in all but RPBE, and was a further 0.05 to 0.36 eV uphill (2% to 13% of the error). In rev-vdW-DF2, 93 differences between them of over 0.3 eV (5.1 on average) were 15% off, and 95% had the right sign. So rev-vdW-DF2 missed our pass mark (0.5 eV and 15%). For 3 that burn two precursors' ligands, the mean absolute error was 5.53 eV (8.9% of the mean size) in rev-vdW-DF2, 4.46 (7.1%) in r²SCAN+rVV10, 5.67 (9.1%) in optB88-vdW and 4.88 (7.8%) in RPBE. So rev-vdW-DF2 missed our pass mark (the same).", "Against 15 barriers of small molecules on Ru, Rh, Ir and NiAl, derived from measurements (three are those of functionals that match molecular beams, one of them RPBE), the mean absolute error was 0.41 eV (46% of the mean size) in rev-vdW-DF2, 0.50 (55%) in r²SCAN+rVV10, 0.35 (39%) in optB88-vdW and 0.16 (18%) in RPBE. On average rev-vdW-DF2 put the 7 from the gas 0.56 eV (77%) too low, the 5 splittings on the surface 0.29 eV (31%) too low and the 3 recombinations 0.28 eV (22%) too high. In rev-vdW-DF2, 29 differences between them of over 0.2 eV (0.87 on average) were 58% off, and 86% had the right sign. So rev-vdW-DF2 missed our pass mark (0.2 eV and 25%, with differences under 50% off and 85% right in sign). RPBE met it. Trends between faces are barely tested. No measured case had a halogen, a precursor or a large ligand, or was on Mo or a silicide.", "Against 9 binding energies of H, O and small molecules on Ru, Rh and Ir, derived from measurements, the mean absolute error was 0.33 eV (29% of the mean size) in rev-vdW-DF2, 0.49 (43%) in r²SCAN+rVV10, 0.33 (29%) in optB88-vdW and 0.29 (25%) in RPBE. In rev-vdW-DF2, all of them were too strong. RPBE's error is mostly that of NH₃ and two alkanes, which it binds too weakly or not at all. In rev-vdW-DF2, 7 differences between them of over 0.2 eV (0.61 on average) were 25% off, and 100% had the right sign. So rev-vdW-DF2 missed our pass mark (0.2 eV and 25%, with differences under 50% off and 85% right in sign). Trends between faces are barely tested. No measured case had a halogen, a precursor or a large ligand, or was on Mo or a compound."], "this_network": {"fragments": 35, "steps": {"with a saddle": 56, "with no saddle on their lowest proposed path": 1, "dropped, since a fragment of theirs falls apart by itself": 1, "left out for want of a value": 1}, "layers": 9, "left_out": ["RuOF4* + H* → RuOF3* + HF*"]}, "how_steps_are_given": "All are for the bare face, and count from reactants that lie apart, so crowding changes them. A rate is the constant times each reactant's coverage, and a landing's is for one site at its dose's pressure. The bonds and the prefactor are rev-vdW-DF2's, and the prefactor goes with the electronic barrier at 300 °C. The lists of fastest steps rank only scissions, chosen transfers and desorption, and not additions or most other reverse steps, which may be faster.", "cycle": {"simulation": "rev-vdW-DF2's at 375 °C", "outcome": "self-limited growth", "its last cycle's balance for each Ru atom, to two figures, without traces but with side reactions, which an endless supply of gas can make huge": "27 RuOF4(g) + 18 H2(g) + 6.2 NH3(g) → Ru(s) + 23 RuF4(g) + 2.6 RuOF3(g) + 3.1 N2(g) + 0.062 O2(g) + 24 H2O(g) + 6.6 HF(g)", "doubt": "On a real face they may stay, or react in another way.", "route": "One closed route along that cycle's net flows, for one unit of Ru. Others run beside it, so its net reaction needn't be the balance. On balance this route takes up no NH3.", "net": {"reaction": "RuOF4(g) + 3 H2(g) → Ru(s) + H2O(g) + 4 HF(g)", "electronic energy, and free energy at 200, 300 and 400 °C with each gas at 1 bar, in eV": {"rev-vdW-DF2": [-4.72, -5.14, -5.32, -5.49], "r²SCAN+rVV10": [-4.87, -5.29, -5.47, -5.64], "optB88-vdW": [-4.37, -4.78, -4.96, -5.13], "RPBE": [-4.59, -5.01, -5.18, -5.35]}, "agreement": "The functionals agree on the sign at 300 °C, where they differ by up to 0.51 eV, or 10% of its mean size.", "by_other_methods": {"about": "Enthalpy at 298 K, partly from measurement. The gases and the solid's free atoms are in each method, in Gaussians, with rev-vdW-DF2's vibrations. It has no spin–orbit coupling, whose lowering of a heavy atom would put deposition further downhill. No rate or simulation uses it. Against the tabulated enthalpies of 12 reductions of gaseous halides and oxides by H₂, the mean absolute error was 0.46 eV (20% of the mean size) in ωB97M-V, 0.55 (23%) in ωB97M(2) and 0.35 (15%) in CCSD(T). So ωB97M-V missed our pass mark (0.5 eV and 15%). On the 26 reactions by which the slabs' methods were checked, the mean absolute error was 0.72 eV (21% of the mean size) in ωB97M-V, 0.85 (25%) in ωB97M(2) and 0.32 (9.4%) in CCSD(T). On the 3 that burn ligands, the mean absolute error was 1.68 eV (2.7% of the mean size) in ωB97M-V, 1.68 (2.7%) in ωB97M(2) and 0.32 (2.1%) in CCSD(T) (on the 1 that gave a value). No scored case had Rh or Ir.", "enthalpy_at_25_°C_eV": {"CCSD(T)": -6.49, "ωB97M-V": -6.59, "ωB97M(2)": -5.7}}}, "doses": [{"dose": "RuOF4", "sum": "RuOF4(g) → Ru(s) + 4 F* + O*", "steps": [{"step": "RuOF4(g) → RuOF4*", "rev-vdW-DF2": [-4.61, 0.0, 3.8, 3.7, 3.7], "r²SCAN+rVV10": [-5.4, 0.0, 3.8, 3.7, 3.7], "optB88-vdW": [-4.69, 0.0, 3.8, 3.7, 3.7], "RPBE": [-2.98, 0.0, 3.8, 3.7, 3.7]}, {"step": "RuOF4* → RuF4* + O*", "rev-vdW-DF2": [-0.75, 0.06, 12.2, 12.3, 12.3], "r²SCAN+rVV10": [-0.9, 0.02, 12.5, 12.6, 12.6], "optB88-vdW": [-0.83, 0.05, 12.3, 12.4, 12.4], "RPBE": [-0.64, 0.04, 12.3, 12.4, 12.5], "bonds_at_the_saddle": "Ru–O 2.46 Å", "log10_prefactor": 12.8}, {"step": "RuF4* → RuF3* + F*", "rev-vdW-DF2": [-0.51, 0.17, 10.8, 11.1, 11.4], "r²SCAN+rVV10": [-0.37, 0.31, 9.4, 9.9, 10.3], "optB88-vdW": [-0.41, 0.25, 10.0, 10.4, 10.8], "RPBE": [-0.64, 0.02, 12.4, 12.4, 12.5], "bonds_at_the_saddle": "Ru–F 2.14 Å", "log10_prefactor": 12.6}, {"step": "RuF3* → RuF2* + F*", "rev-vdW-DF2": [0.01, 0.43, 8.9, 9.7, 10.3], "r²SCAN+rVV10": [0.03, 0.49, 8.4, 9.3, 9.9], "optB88-vdW": [0.03, 0.44, 8.9, 9.7, 10.2], "RPBE": [-0.04, 0.34, 10.0, 10.6, 11.0], "bonds_at_the_saddle": "Ru–F 2.99 Å", "log10_prefactor": 13.6}, {"step": "RuF2* → RuF* + F*", "rev-vdW-DF2": [-0.41, 0.16, 11.4, 11.7, 11.9], "r²SCAN+rVV10": [-0.42, 0.18, 11.1, 11.5, 11.7], "optB88-vdW": [-0.41, 0.15, 11.5, 11.7, 11.9], "RPBE": [-0.38, 0.15, 11.5, 11.8, 12.0], "bonds_at_the_saddle": "Ru–F 2.54 Å", "log10_prefactor": 13.1}, {"step": "RuF* → Ru* + F*", "rev-vdW-DF2": [0.7, 1.0, 3.1, 4.5], "r²SCAN+rVV10": [0.65, 1.07, 1.5, 3.4, 4.8], "optB88-vdW": [0.68, 1.09, 1.3, 3.3, 4.7], "RPBE": [0.92, 1.28, -0.8, 1.6, 3.2], "bonds_at_the_saddle": "Ru–F 2.66 Å", "log10_prefactor": 12.9}, {"step": "Ru* → Ru(s)", "reaction_energy_eV": {"rev-vdW-DF2": -1.34, "r²SCAN+rVV10": -1.37, "optB88-vdW": -1.26, "RPBE": -1.24}}]}, {"dose": "NH3", "sum": "4/3 NH3(g) + 4 F* → 4 HF(g) + 4/3 N*", "steps": [{"step": "NH3(g) → NH3*", "times": "4/3", "rev-vdW-DF2": [-1.19, 0.0, 5.3, 5.2, 5.2], "r²SCAN+rVV10": [-1.3, 0.0, 5.3, 5.2, 5.2], "optB88-vdW": [-1.17, 0.0, 5.3, 5.2, 5.2], "RPBE": [-0.64, 0.0, 5.3, 5.2, 5.2]}, {"step": "NH3* + F* → NH2* + HF*", "times": "4/3", "rev-vdW-DF2": [0.61, 0.82, 4.4, 5.7, 6.7], "r²SCAN+rVV10": [0.71, 0.87, 3.8, 5.3, 6.2], "optB88-vdW": [0.66, 0.85, 4.0, 5.4, 6.4], "RPBE": [0.56, 0.83, 4.3, 5.7, 6.6], "bonds_at_the_saddle": "N–H 1.57 Å, H–F 1.03 Å", "log10_prefactor": 12.9}, {"step": "NH2* → NH* + H*", "times": "4/3", "rev-vdW-DF2": [-0.68, 0.69, 7.2, 8.2, 9.0], "r²SCAN+rVV10": [-0.77, 0.69, 7.2, 8.2, 9.0], "optB88-vdW": [-0.62, 0.75, 6.6, 7.7, 8.5], "RPBE": [-0.55, 0.79, 6.1, 7.3, 8.2], "bonds_at_the_saddle": "N–H 1.36 Å", "log10_prefactor": 14.3}, {"step": "NH* → H* + N*", "times": "4/3", "rev-vdW-DF2": [-0.18, 1.07, 3.3, 5.1, 6.3], "r²SCAN+rVV10": [-0.25, 1.1, 3.0, 4.8, 6.1], "optB88-vdW": [-0.13, 1.12, 2.9, 4.7, 6.0], "RPBE": [-0.15, 1.09, 3.2, 5.0, 6.2], "bonds_at_the_saddle": "N–H 1.44 Å", "log10_prefactor": 14.5}, {"step": "F* + H* → HF*", "times": "8/3", "rev-vdW-DF2": [0.79, 1.14, 1.8, 3.9, 5.3], "r²SCAN+rVV10": [0.95, 1.31, 0.1, 2.4, 4.1], "optB88-vdW": [0.78, 1.16, 1.6, 3.7, 5.2], "RPBE": [0.57, 1.05, 2.9, 4.7, 6.1], "bonds_at_the_saddle": "F–H 1.29 Å", "log10_prefactor": 13.9}, {"step": "HF* → HF(g)", "times": "4", "rev-vdW-DF2": [0.22, 0.22, 11.9, 12.2, 12.3], "r²SCAN+rVV10": [0.33, 0.33, 10.7, 11.2, 11.5], "optB88-vdW": [0.23, 0.23, 11.7, 12.0, 12.2], "RPBE": [-0.04, 0.0, 13.0, 13.1, 13.1], "log10_prefactor": 14.1}]}, {"dose": "H2", "sum": "3 H2(g) + 4/3 N* + O* → 4/3 NH3(g) + H2O(g)", "steps": [{"step": "H2(g) → H2*", "times": "3", "rev-vdW-DF2": [-0.52, 0.0, 5.8, 5.7, 5.7], "r²SCAN+rVV10": [-0.69, 0.0, 5.8, 5.7, 5.7], "optB88-vdW": [-0.44, 0.0, 5.8, 5.7, 5.7], "RPBE": [-0.28, 0.0, 5.8, 5.7, 5.7]}, {"step": "H2* → 2 H*, with no saddle by assumption", "times": "3", "note": "Many starts of H2* fell apart as they relaxed on the learned potential PET-MAD, so the simulation lets it split and rejoin with no saddle, beside any path that has one. DFT didn't test that.", "reaction_energy_eV": {"rev-vdW-DF2": -0.71, "r²SCAN+rVV10": -0.77, "optB88-vdW": -0.67, "RPBE": -0.66}}, {"step": "H* + N* → NH*", "times": "8/3", "rev-vdW-DF2": [0.18, 1.25, 0.1, 2.5, 4.1], "r²SCAN+rVV10": [0.25, 1.35, -0.9, 1.6, 3.4], "optB88-vdW": [0.13, 1.25, 0.2, 2.5, 4.1], "RPBE": [0.15, 1.24, 0.3, 2.6, 4.2], "bonds_at_the_saddle": "N–H 1.44 Å", "log10_prefactor": 13.5}, {"step": "NH* + H* → NH2*", "times": "4/3", "rev-vdW-DF2": [0.68, 1.37, -1.2, 1.4, 3.2], "r²SCAN+rVV10": [0.77, 1.46, -2.2, 0.6, 2.5], "optB88-vdW": [0.62, 1.37, -1.2, 1.4, 3.2], "RPBE": [0.55, 1.34, -0.9, 1.6, 3.4], "bonds_at_the_saddle": "N–H 1.36 Å", "log10_prefactor": 13.4}, {"step": "NH2* + NH* → NH3* + N*", "times": "4/3", "rev-vdW-DF2": [0.0, 1.21, 1.6, 3.7, 5.1], "r²SCAN+rVV10": [-0.01, 1.28, 0.9, 3.1, 4.7], "optB88-vdW": [-0.01, 1.21, 1.7, 3.7, 5.2], "RPBE": [-0.14, 1.15, 2.3, 4.2, 5.6], "bonds_at_the_saddle": "N–H 1.17 Å, N–H 1.58 Å", "log10_prefactor": 14.3}, {"step": "NH3* → NH3(g)", "times": "4/3", "rev-vdW-DF2": [1.19, 1.19, 3.7, 5.6, 7.0], "r²SCAN+rVV10": [1.3, 1.3, 2.4, 4.6, 6.1], "optB88-vdW": [1.17, 1.17, 3.9, 5.8, 7.2], "RPBE": [0.64, 0.64, 9.5, 10.4, 11.1], "log10_prefactor": 16.1}, {"step": "H* + O* → OH*", "times": "2", "rev-vdW-DF2": [0.73, 1.64, -3.7, -0.7, 1.5], "r²SCAN+rVV10": [0.81, 1.77, -5.1, -1.8, 0.5], "optB88-vdW": [0.7, 1.64, -3.7, -0.7, 1.5], "RPBE": [0.67, 1.62, -3.5, -0.5, 1.6], "bonds_at_the_saddle": "O–H 1.33 Å", "log10_prefactor": 13.8}, {"step": "2 OH* → H2O* + O*", "rev-vdW-DF2": [-0.2, 0.33, 9.9, 10.3, 10.6], "r²SCAN+rVV10": [-0.18, 0.43, 8.9, 9.5, 10.0], "optB88-vdW": [-0.21, 0.33, 9.9, 10.4, 10.7], "RPBE": [-0.39, 0.18, 11.5, 11.7, 11.8], "bonds_at_the_saddle": "O–H 1.30 Å, H–O 1.16 Å", "log10_prefactor": 13.3}, {"step": "H2O* → H2O(g)", "rev-vdW-DF2": [0.61, 0.61, 9.0, 9.9, 10.6], "r²SCAN+rVV10": [0.74, 0.74, 7.6, 8.8, 9.6], "optB88-vdW": [0.61, 0.61, 9.0, 10.0, 10.6], "RPBE": [0.17, 0.17, 13.0, 13.1, 13.1], "log10_prefactor": 15.3}]}]}, "competing_reactions": {"fastest_steps_of_each_reactant_and_ligand": {"RuOF4*": [{"step": "RuOF4* → RuF4* + O*", "values": "as above"}, {"step": "RuOF4* → RuOF3* + F*", "rev-vdW-DF2": [-0.41, 0.25, 10.8, 11.2, 11.5], "r²SCAN+rVV10": [-0.43, 0.31, 10.1, 10.7, 11.1], "optB88-vdW": [-0.43, 0.24, 10.8, 11.3, 11.6], "RPBE": [-0.56, 0.14, 11.9, 12.2, 12.4], "bonds_at_the_saddle": "Ru–F 2.35 Å", "log10_prefactor": 13.4}, {"step": "RuOF4* → RuOF4(g)", "rev-vdW-DF2": [4.61, 4.61, -31.1, -22.7, -16.8], "r²SCAN+rVV10": [5.4, 5.4, -39.6, -29.7, -22.7], "optB88-vdW": [4.69, 4.69, -32.0, -23.4, -17.4], "RPBE": [2.98, 2.98, -13.8, -8.4, -4.6], "log10_prefactor": 17.8}], "NH3*": [{"step": "NH3* + F* → NH2* + HF*", "values": "as above"}, {"step": "NH3* → NH3(g)", "values": "as above"}, {"step": "NH3* + O* → NH2* + OH*", "rev-vdW-DF2": [0.55, 1.15, 1.0, 3.0, 4.4], "r²SCAN+rVV10": [0.57, 1.22, 0.3, 2.4, 3.9], "optB88-vdW": [0.58, 1.14, 1.1, 3.1, 4.5], "RPBE": [0.66, 1.13, 1.2, 3.2, 4.6], "bonds_at_the_saddle": "N–H 2.07 Å, H–O 0.99 Å", "log10_prefactor": 13.1}, {"step": "NH3* → NH2* + H*", "rev-vdW-DF2": [-0.18, 1.21, 1.0, 3.0, 4.4], "r²SCAN+rVV10": [-0.24, 1.24, 0.7, 2.8, 4.2], "optB88-vdW": [-0.12, 1.27, 0.4, 2.5, 3.9], "RPBE": [-0.01, 1.36, -0.6, 1.7, 3.2], "bonds_at_the_saddle": "N–H 1.42 Å", "log10_prefactor": 13.7}], "H2*": [{"step": "H2* → 2 H*", "rev-vdW-DF2": [-0.71, 0.04, 13.0, 13.1, 13.1], "r²SCAN+rVV10": [-0.77, 0.02, 13.0, 13.1, 13.1], "optB88-vdW": [-0.67, 0.05, 13.0, 13.1, 13.1], "RPBE": [-0.66, 0.04, 13.0, 13.1, 13.1], "bonds_at_the_saddle": "H–H 1.18 Å", "log10_prefactor": 13.4}, {"step": "H2* → H2(g)", "rev-vdW-DF2": [0.52, 0.52, 9.1, 9.9, 10.5], "r²SCAN+rVV10": [0.69, 0.69, 7.3, 8.5, 9.3], "optB88-vdW": [0.44, 0.44, 9.9, 10.6, 11.1], "RPBE": [0.28, 0.28, 11.6, 12.0, 12.3], "log10_prefactor": 14.5}, {"step": "H2* + F* → HF* + H*", "rev-vdW-DF2": [0.08, 0.42, 8.1, 8.8, 9.3], "r²SCAN+rVV10": [0.18, 0.52, 7.0, 7.9, 8.5], "optB88-vdW": [0.11, 0.42, 8.0, 8.8, 9.3], "RPBE": [-0.09, 0.35, 8.8, 9.4, 9.8], "bonds_at_the_saddle": "H–H 1.01 Å, H–F 1.28 Å", "log10_prefactor": 12.5}]}, "the_precursor_alone": {"gases_given_off_less_taken_up_per_nm2": {"RuOF4(g)": -13, "RuF4(g)": 11, "RuOF3(g)": 1.0, "O2(g)": 0.063}, "left_on_each_nm2": {"O*": 12, "F*": 4.1}, "doubt": "On a real face they may stay, or react in another way.", "one_of_its_routes": "RuOF4(g) → RuF4(g) + O*", "steps": [{"step": "RuOF4(g) → RuOF4*", "values": "as above"}, {"step": "RuOF4* → RuF4* + O*", "values": "as above"}, {"step": "RuF4* → RuF4(g)", "rev-vdW-DF2": [4.07, 4.07, -24.4, -17.0, -11.8], "r²SCAN+rVV10": [4.28, 4.28, -26.6, -18.8, -13.4], "optB88-vdW": [4.19, 4.19, -25.6, -18.0, -12.7], "RPBE": [2.42, 2.42, -6.8, -2.5, 0.6], "log10_prefactor": 18.8}]}, "by_thermodynamics": {"about": "Each reactant's most favourable overall reaction by itself or with the film, whatever its rate, among the calculated solids and this network's gases, by rev-vdW-DF2's free energy at 300 °C.", "RuOF4": {"reaction": "1/2 Ru(s) + RuOF4(g) → 1/2 RuO2(s) + RuF4(g)", "electronic energy, and free energy at 200, 300 and 400 °C with each gas at 1 bar, in eV": {"rev-vdW-DF2": [0.01, -0.09, -0.11, -0.13], "r²SCAN+rVV10": [-0.68, -0.78, -0.8, -0.82], "optB88-vdW": [-0.16, -0.26, -0.28, -0.3], "RPBE": [0.09, -0.01, -0.03, -0.05]}, "agreement": "The functionals agree on the sign at 300 °C, where they differ by up to 0.77 eV, or 252% of its mean size."}, "NH3": {"reaction": "NH3(g) → 3/2 H2(g) + 1/2 N2(g)", "electronic energy, and free energy at 200, 300 and 400 °C with each gas at 1 bar, in eV": {"rev-vdW-DF2": [0.84, -0.01, -0.12, -0.24], "r²SCAN+rVV10": [0.99, 0.14, 0.03, -0.09], "optB88-vdW": [0.77, -0.08, -0.19, -0.31], "RPBE": [0.8, -0.05, -0.16, -0.28]}, "agreement": "The functionals disagree on the sign at 300 °C, where they differ by up to 0.22 eV, or 176% of its mean size."}, "H2": "none"}, "decomposition_in_the_gas": {"method": "Single points in Gaussian bases in our DFT code, on PBE0-D3(BJ) structures, for the single steps that a search with the learned potential OrbMol-v2 found likeliest. Saddles have transition-state theory's rates, and bonds that break without one a ceiling, from rejoining at every collision. The rates are for 10 Pa of the vapour in 100 Pa of N2, and are forward ones alone, so less is lost where the products rejoin. Surfaces, chains and routes of several steps aren't counted, and can be far faster. Against 5 measured rates of silanes' and aluminium alkyls' eliminations at high pressure, the rates were off by a mean factor of 18.1 in ωB97M-V, 19.8 in PBE0-D3(BJ) and 86.0 in r²SCAN-D4. As free-energy barriers, in ωB97M-V, 8 differences between them of over 0.2 eV (0.68 on average) were 29% off, and 100% had the right sign. So ωB97M-V missed our pass mark (tenfold, with differences under 50% off and 85% right in sign). No transition metal's rate was checked, nor the slowing at low pressure. These rates aren't in the simulation.", "RuOF4": {"fastest_at_400_°C": "RuOF4 → RuOF3 + F", "log10 of a ceiling on the calculated channels' forward rate per second at 200, 300 and 400 °C": {"ωB97M-V": [-12.8, -8.1, -4.8], "PBE0-D3(BJ)": [-13.3, -8.5, -5.2], "r²SCAN-D4": [-17.9, -12.1, -8.2], "ωB97M(2)": [-15.1, -9.9, -6.4], "CCSD(T)": [-14.0, -9.0, -5.7]}}, "NH3": {"fastest_at_400_°C": "NH3 → NH2 + H", "log10 of a ceiling on the calculated channels' forward rate per second at 200, 300 and 400 °C": {"ωB97M-V": [-38.2, -29.6, -23.6], "PBE0-D3(BJ)": [-36.8, -28.6, -22.7], "r²SCAN-D4": [-36.3, -28.1, -22.3], "ωB97M(2)": [-38.4, -29.8, -23.8], "CCSD(T)": [-37.9, -29.4, -23.5]}}, "H2": {"fastest_at_400_°C": "H2 → 2 H", "log10 of a ceiling on the calculated channels' forward rate per second at 200, 300 and 400 °C": {"ωB97M-V": [-39.8, -31.6, -25.8], "PBE0-D3(BJ)": [-38.0, -30.1, -24.5], "r²SCAN-D4": [-39.4, -31.3, -25.6], "ωB97M(2)": [-39.8, -31.6, -25.8], "CCSD(T)": [-40.2, -31.9, -26.1]}}}}, "simulated_growth": {"about": "Simulated every 25 °C. Growth is the metal's atoms a nm² in the last cycle, and counts from 0.15. That deposit may then still be changing, by tenfold or more. What one reactant deposits otherwise is named at about that share, and etching is a net loss of the metal. Such rates assume an endless supply of gas. Self-limited growth needn't be saturated, since the cycle may clear the residues that stop a reactant by itself. A window is where growth is self-limited, the metal's share of the deposit is within 9 at.% of the film's, the precursor doesn't go on depositing with its residues, and no foreign solid is named. One is named only if it's favoured at the end of every dose (in unlimited growth, of the precursor's), among the elements and the incomplete set of compounds, nearly all binary, that were calculated. The face also has to hold over one atom a nm² of each of its foreign elements, even if only in whole ligands, so a solid may be favoured within a window too. Of several, the one that gains most for each of its atoms is named, though another may be more stable. Where the cycles swing, and no solid passes that test in all of them, one that passes it in over half of them is named. All four functionals put every checked deposition from a halide, a carbonyl or RuO4 too far uphill, by about half of its enthalpy's mean size, so a lack of growth, or etching, may be false even where they agree.", "doubt": "Its outcome depends on steps whose tops weren't found. That rate is an upper bound, and the pressure can be several powers of ten off, so any etching, onset or end of growth there is unsure. Such swings need the model's uniform layer, and may not be real.", "rev-vdW-DF2": {"outcomes": {"50 to 125 °C": "no growth of Ru, with solid RuO2 favoured", "150 to 325 °C": "no growth of Ru", "350 to 650 °C": "self-limited growth"}, "°C": [100, 250, 300], "Ru in a cycle": [0.034, 0, 0, 0], "Ru from the precursor alone": [0, 0, 0, 0, 0, 0, 0], "at_325_°C_where_the_cycles_give_no_growth": {"left_on_each_nm2": {"N*": 6.4, "O*": 3.4}, "most_limiting_step": "RuOF* → RuO* + F*, in the dose and purge of RuOF4. Its barrier on the bare face is 0.83 eV. Made ten times faster both ways, it raises the growth a few cycles later from 0.11 to 0.42, the most of 24 tried that pile up no residue."}}, "r²SCAN+rVV10": {"outcomes": {"50 to 150 °C": "no growth of Ru, with solid RuO2 favoured", "175 to 200 °C": "self-limited growth", "225 to 325 °C": "no growth of Ru", "350 to 650 °C": "self-limited growth"}, "°C": [100, 250, 300], "Ru in a cycle": [0, 0.12, 1.2, 0], "Ru from the precursor alone": [0, 0, 0, 0, 0, 0, 0], "where_the_layer_swings_from_cycle_to_cycle_so_that_the_last_ones'_mean_is_given": "150 °C", "at_150_°C_where_the_cycles_give_no_growth": {"left_on_each_nm2": {"O*": 13, "N*": 4.2, "H*": 4.1, "NH*": 4.0}}}, "optB88-vdW": {"outcomes": {"50 to 125 °C": "no growth of Ru, with solid RuO2 favoured", "150 to 175 °C": "self-limited growth", "200 to 325 °C": "no growth of Ru", "350 to 650 °C": "self-limited growth"}, "°C": [100, 250, 300], "Ru in a cycle": [0.034, 0.74, 0], "Ru from the precursor alone": [0, 0, 0, 0, 0, 0, 0], "earlier_cycles_that_did_grow_where_the_last_doesn't,_if_ten_or_more": {"125 °C": 17}, "at_125_°C_where_the_cycles_give_no_growth": {"left_on_each_nm2": {"O*": 13, "NH*": 5.4, "N*": 3.2, "H*": 0.44}, "most_limiting_step": "H* + O* → OH*, in the dose and purge of H2. Its barrier on the bare face is 1.64 eV. Made ten times faster both ways, it raises the growth a few cycles later from 0.15 to 0.83, the most of 12 tried that pile up no residue."}}, "RPBE": {"outcomes": {"50 to 125 °C": "no growth of Ru, with solid RuO2 favoured", "150 to 275 °C": "no growth of Ru", "300 to 650 °C": "etching"}, "°C": [100, 250, 300], "Ru in a cycle": [0, 0, 0, 0, -0.64, -1.0, -1.3], "Ru from the precursor alone": [0, 0, 0, 0, 0, -0.017, -1.6], "at_275_°C_where_the_cycles_give_no_growth": {"left_on_each_nm2": {"N*": 7.4, "O*": 3.9}}}, "rev-vdW-DF2, if every adsorbate crowds every other": {"50 to 275 °C": "no growth of Ru, with solid RuO2 favoured", "300 to 325 °C": "no growth of Ru", "350 to 650 °C": "self-limited growth"}, "rev-vdW-DF2, if a metal atom can join or leave the film with one halogen, as at a kink": {"50 to 125 °C": "no growth of Ru, with solid RuO2 favoured", "150 °C": "no growth of Ru", "175 to 475 °C": "self-limited growth", "500 to 650 °C": "etching"}}, "one_simulated_cycle": {"about": "Only the largest amounts are given.", "doses": [{"dose": "RuOF4", "gases_given_off_less_taken_up": {"RuOF4(g)": -11, "RuF4(g)": 9.7, "RuOF3(g)": 1.1, "O2(g)": 0.026}, "left_after_its_purge": {"O*": 13, "N*": 5.5, "F*": 2.8}}, {"dose": "NH3", "gases_given_off_less_taken_up": {"NH3(g)": -4.4, "H2(g)": 4.1, "HF(g)": 2.8, "N2(g)": 1.3, "H2O(g)": 1.1}, "left_after_its_purge": {"O*": 12, "N*": 7.3}}, {"dose": "H2", "gases_given_off_less_taken_up": {"H2(g)": -12, "H2O(g)": 8.9, "NH3(g)": 1.8}, "left_after_its_purge": {"N*": 5.5, "O*": 2.9}}]}, "simulated_window_up_to_400_°C": {"RPBE": "none", "rev-vdW-DF2, if a metal atom can join or leave the film with one halogen, as at a kink": "175 to 400 °C", "caveat": "Within rev-vdW-DF2's window, a long dose of the precursor by itself favours solid RuO2. It might go on decomposing on that solid, which the model can't show, so a real window may end far lower.", "solids_within_a_cycle": "The model keeps such atoms on top, for another dose to remove, so a real film may be less pure, or that solid."}}